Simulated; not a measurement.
{"formula": "OsO(PO4)", "space_group": "C2/c", "property": "band gap", "method": {"name": "HSE06, without phonons or spin–orbit coupling", "program": "dft", "known_error": "In our one test on a magnet of a 4d or 5d metal HSE06's gap was about 2 eV wider than the measured one, and in 44 magnetic insulators of 3d metals it missed by 0.7 eV on average."}, "notes": ["Whether the gap is direct is judged in the zone of the magnetic cell, which is twice as large as the crystal's primitive cell and folds its bands.", "Spin–orbit coupling, which is left out, may change this gap.", "The remaining notes are on the crystal's structure and ground state.", "The magnetic orders were compared without spin–orbit coupling, which is strong on Os, and can change which is lowest.", "r²SCAN can choose the wrong magnetic order, or give one to a crystal that really has none."], "structure": {"cell": {"a": 6.697, "b": 8.058, "c": 7.122, "beta": 116.26}, "sites": [["Os", "4a", 0, 0, 0], ["P", "4e", 0, 0.329, 0.25], ["O", "4e", 0, 0.9328, 0.25], ["O", "8f", 0.0912, 0.2228, 0.1254], ["O", "8f", 0.1851, 0.4411, 0.4032]], "relaxed_in": "r²SCAN", "starting_structure": "a calculated one from the Open Quantum Materials Database"}, "values": {"band_gap_eV": 1.9, "gap_type": "indirect", "least_direct_gap_eV": 1.98, "band_gap_with_spin_orbit_eV": null}, "ground_state": {"method": "r²SCAN", "program": "dft", "energy_above_hull_meV_per_atom": 0, "band_gap_eV": 0.69, "band_gap_with_spin_orbit_eV": 0.57, "magnetic_order": "antiferromagnetic"}, "notes_on_the_results": {"notes": ["HSE06 with spin–orbit coupling isn't set up here for magnets. The change that the coupling makes in r²SCAN would leave a gap of 1.77 eV, but what it does to this partly filled shell there needn't hold in HSE06."]}, "run_times": {"this_property": ["HSE06 single point with band energies (28 atoms, 3×3×3 k-mesh, bands at 8 k-points, spin-polarised): 82 s on 16 vCPUs (Intel Xeon)."]}}